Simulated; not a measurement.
{"formula": "Sr2Cu3InGe4", "space_group": "P-4m2", "property": "orbital make-up of the electronic states", "method": {"name": "r²SCAN, with Löwdin's projections of the states", "program": "our DFT code", "known_error": "In our tests on 61 crystals, our DFT code and VASP agreed within 0.05 eV on a centre and 1 point on a share nine times in ten, but another choice of orbitals often changes a share by 10 to 60% of itself, and typically moves a centre by 0.1 eV, or by 0.3 for an early metal's d and 0.7 for a metal's p."}, "notes": ["Our DFT code projects the states on free atoms' orbitals, made orthogonal by Löwdin's method, and our own script averages over energy, so counts and shares are approximate.", "A shell's centre is the mean energy of the middle 80% of its filled states, over all its element's atoms, and its marks are the means around their 10% and 90% points. Its count includes its share of the bonds, so a formally empty shell has one too.", "Energies are from the Fermi level, and states are counted down to −12 eV, or −17 for In 5s, In 5p, Ge 4s and Ge 4p. A shell may have gaps between its marks, so its centre is a mean and needn't be a level. Weight in a distant band can pull a mark far out, and the centre too.", "Densities of states are of both spins, and are converged to about 5%, except beside narrow peaks and in dips. Those at the Fermi level are averaged over about 0.1 eV, so beside a steep edge they take in its tail.", "The rest of the states lies in shells that aren't named, such as most elements' outer s, or in no orbital, as between the atoms. Most metals' empty p shells aren't projected on, so their neighbours' counts and shares take in part of that weight.", "The empty d shell of Sr is projected on for the shares, and not for the counts.", "The d shell of Sr is wide enough to take in part of the neighbours' states, so its weight at the Fermi level can be too high.", "These states are calculated without spin–orbit coupling, which would split In 5p."], "structure": {"cell": {"a": 4.271, "c": 10.828}, "sites": [["Sr", "2g", 0, 0.5, 0.2628], ["Cu", "1a", 0, 0, 0], ["Cu", "2g", 0, 0.5, 0.6227], ["In", "1b", 0.5, 0.5, 0], ["Ge", "1c", 0.5, 0.5, 0.5], ["Ge", "1d", 0, 0, 0.5], ["Ge", "2g", 0, 0.5, 0.8495]], "relaxed_in": "r²SCAN", "starting_structure": "a calculated one from the Alexandria database"}, "values": {"filled_shells": {"Cu 3d": {"electrons_per_atom": 9.7, "centre_eV": -3.24, "lower_mark_eV": -4.1, "upper_mark_eV": -2.2}, "In 5s": {"electrons_per_atom": 1.0, "centre_eV": -6.68, "lower_mark_eV": -10.3, "upper_mark_eV": -2.7}, "In 5p": {"electrons_per_atom": 2.2, "centre_eV": -4.27, "lower_mark_eV": -9.2, "upper_mark_eV": -1.1}, "Ge 4s": {"electrons_per_atom": 1.6, "centre_eV": -8.42, "lower_mark_eV": -10.6, "upper_mark_eV": -2.9}, "Ge 4p": {"electrons_per_atom": 3.3, "centre_eV": -2.82, "lower_mark_eV": -6.1, "upper_mark_eV": -0.6}}, "states_at_the_fermi_level_per_eV_per_atom": 0.3, "mean_states_per_eV_per_atom_in_ranges_from_the_fermi_level": {"−1.5 to 0 eV": 0.43, "−0.3 to 0 eV": 0.34, "0 to 0.3 eV": 0.3, "0 to 1.5 eV": 0.21}, "shares_at_the_fermi_level_percent": {"Ge 4p": 57, "Sr 4d": 15, "Cu 3d": 14, "Ge 4s": 4, "In 5p": 4, "the rest": 6}, "states_at_the_fermi_level_per_eV_per_atom_of_its_element": {"Sr 4d": 0.23, "Cu 3d": 0.14, "In 5s": 0.01, "In 5p": 0.11, "Ge 4s": 0.029, "Ge 4p": 0.43}}, "ground_state": {"method": "r²SCAN", "program": "our DFT code", "energy_above_hull_meV_per_atom": 34, "magnetic_order": "none"}, "notes_on_the_results": {"notes": ["Within 1.5 eV of the Fermi level the density of states, per eV and atom and averaged over about 0.1 eV, is highest (0.62) at the lower end of that range. Within 1.5 eV of the Fermi level it is lowest (0.13) at +0.70 eV."]}, "run_times": {"this_property": ["Our DFT code, r²SCAN single point with density of states, 2 runs (10 atoms, 256 k-points, 1,350-point k-mesh for the density of states): 38 s each on 16 vCPUs (AMD EPYC).", "Of these, the runs added for the analysis of the shells (methods run: r²SCAN) used 10 vCPU-minutes.", "Of these, the runs added for the analysis of the Fermi level (methods run: r²SCAN) used 10 vCPU-minutes.", "A calculation may also rest on runs that weren't added for it."]}}